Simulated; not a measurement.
{"formula": "Ru5PtGa6", "space_group": "Immm", "property": "Bader charges", "method": {"name": "r²SCAN, with Bader's analysis of the density", "program": "our DFT code", "known_error": "In our tests on over 100 crystals, our DFT code's and VASP's mean charges of an element differed by 0.01 e in the median, and by about 0.3 e at most, in perchlorates, where our DFT code's match a calculation with all the electrons."}, "notes": ["Sites are numbered by element in the order of the structure's list, and are given only where an element's atoms differ by 0.05 e or more.", "A Bader charge is not an oxidation state: in a salt it's usually smaller, and in an alloy it also counts how the atoms share the space.", "Our own script averages the atoms' charges, and gives any maximum of the density on a bond between two like atoms of a non-metal or metalloid to those atoms.", "Electrons between the atoms, as in an electride, count as an atom's unless the density has a maximum there.", "The values leave out spin–orbit coupling."], "values": {"mean_charges_e": {"Ru": -0.56, "Pt": -0.95, "Ga": 0.63}, "charges_of_unlike_sites_e": {"Ru1": -0.55, "Ru2": -0.51, "Ru3": -0.63}, "mean_basin_volumes_Å3": {"Ru": 16.2, "Pt": 18.4, "Ga": 10.7}}, "structure": {"cell": {"a": 4.252, "b": 6.019, "c": 12.764}, "sites": [["Ru", "2a", 0, 0, 0], ["Ru", "4i", 0, 0, 0.341], ["Ru", "4j", 0.5, 0, 0.1693], ["Pt", "2d", 0.5, 0, 0.5], ["Ga", "4h", 0, 0.2625, 0.5], ["Ga", "8l", 0, 0.2436, 0.1705]], "relaxed_in": "r²SCAN", "starting_structure": "a calculated one from the Alexandria database"}, "ground_state": {"method": "r²SCAN", "program": "our DFT code", "energy_above_hull_meV_per_atom": 0, "magnetic_order": "none"}, "run_times": {"this_property": ["Our DFT code, r²SCAN single point with Bader charges (12 atoms, 540 k-points): 51 s on 4 vCPUs (AMD EPYC)."]}}